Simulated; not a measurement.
{"formula": "Na5MoO5", "space_group": "C2/m", "property": "orbital make-up of the electronic states", "method": {"name": "r²SCAN+U (U = 2.7 eV on Mo), with Löwdin's projections of the states", "program": "our DFT code", "known_error": "In our tests on eleven compounds of Cr to Ni, VASP's U, which acts on other orbitals than our DFT code's, gave the d states 1 to 9 points more of the valence edge, in one made the lowest empty state another band's, and moved the d states' centre up by up to 0.4 eV and the anion's p down by up to 0.6 in the five where those were compared, while another choice of orbitals often changes a share by 10 to 60% of itself."}, "notes": ["Our DFT code projects the states on free atoms' orbitals, made orthogonal by Löwdin's method, and our own script averages over energy, so counts and shares are approximate.", "A shell's centre is the mean energy of the middle 80% of its filled states, over all its element's atoms, and its marks are the means around their 10% and 90% points. Its count includes its share of the bonds, so a formally empty shell has one too.", "What a shell has below the lowest energy that is counted, as in the 2s bands of N, O and F, is left out, so its count can be short.", "Energies are from the valence-band top, and states are counted down to −12 eV. A shell may have gaps between its marks, so its centre is a mean and needn't be a level. Weight in a distant band can pull a mark far out, and the centre too.", "The U lowers the filled states of the shell that it acts on and raises the empty ones, so these figures depend on its size.", "The shares of the highest filled and the lowest empty state are means over any states that are degenerate with them. Those within 0.3 eV can differ, since a flatter band nearby can outweigh that state.", "The rest of the states lies in shells that aren't named, such as most elements' outer s, or in no orbital, as between the atoms. Most metals' empty p shells aren't projected on, so their neighbours' counts and shares take in part of that weight.", "The remaining notes are on the crystal's structure and ground state.", "The gap in r²SCAN+U may be too narrow, but a U on Mo or W can also open a gap in a crystal that is really a metal.", "r²SCAN+U can choose the wrong magnetic order, or give one to a crystal that really has none.", "A U can give moments to a compound with one d electron that really has none, as it does the metal SrVO₃, and VO₂, whose ions really pair."], "caution": "The crystal's structure or ground state is in some doubt; see the notes after the results.", "structure": {"cell": {"a": 10.572, "b": 4.36, "c": 6.35, "beta": 107.78}, "sites": [["Na", "2a", 0, 0, 0], ["Na", "4i", 0.3055, 0, 0.1737], ["Na", "4i", 0.3207, 0, 0.6456], ["Mo", "2c", 0, 0, 0.5], ["O", "2d", 0, 0.5, 0.5], ["O", "4i", 0.1304, 0, 0.3503], ["O", "4i", 0.1446, 0, 0.7982]], "relaxed_in": "r²SCAN+U (U = 2.7 eV on Mo)", "starting_structure": "a calculated one from the Alexandria database"}, "values": {"filled_shells": {"Mo 4d": {"electrons_per_atom": 3.6, "centre_eV": -4.59, "lower_mark_eV": -5.6, "upper_mark_eV": -1.3}, "O 2p": {"electrons_per_atom": 5.1, "centre_eV": -3.02, "lower_mark_eV": -5.1, "upper_mark_eV": -1.6}}, "shares_within_0.3_eV_of_the_valence_band_top_percent": {"O 2p": 54, "Mo 4d": 40, "the rest": 7}, "shares_within_0.3_eV_of_the_conduction_band_bottom_percent": {"Mo 4d": 61, "O 2p": 26, "the rest": 13}, "shares_of_the_highest_filled_state_percent": {"O 2p": 57, "Mo 4d": 38, "the rest": 5}, "shares_of_the_lowest_empty_state_percent": {"Mo 4d": 52, "O 2p": 15, "the rest": 33}}, "ground_state": {"method": "r²SCAN+U", "program": "our DFT code", "energy_above_hull_meV_per_atom": 40, "magnetic_order": "antiferromagnetic"}, "notes_on_the_results": {"notes": ["The remaining notes are on the crystal's structure and ground state.", "The lowest calculated mixture of competing phases rests on the fitted energy of Mo, with which that metal's compounds are usually off by 0.1 eV for each of its atoms, and seldom by over 0.3. Alloys and other metal-rich compounds of Mo are left out in r²SCAN+U, and one of them might lower the mixture.", "The electrons with a U may settle in several states, and this is the lowest that a search found in this cell."]}, "run_times": {"this_property": ["Our DFT code, r²SCAN+U single point with density of states (22 atoms, 60 k-points, 693-point k-mesh for the density of states, spin-polarised): 3.2 min on 16 vCPUs (Intel Xeon)."]}}